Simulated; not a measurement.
{"material": "amorphous Si₇₂Al₂₈ oxynitride with 37% N", "nominal_atomic_percent": {"Al": 10.9, "N": 22.6, "O": 38.48, "Si": 28.02}, "how_its_cells_were_made": "The learned potential PET-MAD-S 1.6 cooled 6 melts of about 102 atoms (starting temperature 3700 to 4300 K) at 81 to 94 K/ps, with its pressure corrected to DFT's, to 45% of their starting temperature, and then to 300 K in a few ps. VASP, in r²SCAN+rVV10 without spin, then relaxed each glass's atoms and volume at 0 K. Springs kept the hot anions from pairing. So fast a quench leaves more disorder than a real glass has, and the composition may really crystallise or unmix.", "cell": "Number 5 of 6. One cell's values scatter about the glass's.", "atoms_in_the_cell": {"Al": 11, "N": 23, "O": 40, "Si": 29}, "structure": {"method": "A learned potential's quench, last relaxed in r²SCAN+rVV10 by our DFT code.", "cubic_cell_side_angstrom": 10.664, "positions_angstrom": {"Al": [[0.02, 0.28, 0.31], [4.07, 3.93, 5.1], [1.9, 7.83, 1.99], [1.19, 2.62, 8.81], [5.36, 9.08, 5.53], [10.6, 5.88, 0.11], [9.42, 4.36, 5.38], [6.58, 4.6, 6.72], [3.28, 3.57, 0.64], [9.19, 1.64, 2.66], [1.5, 2.15, 6.29]], "N": [[10.0, 1.82, 0.94], [4.03, 10.17, 9.35], [0.16, 1.69, 3.59], [4.25, 10.1, 1.39], [4.49, 4.82, 1.38], [2.83, 7.8, 8.35], [10.24, 4.54, 1.44], [5.43, 3.8, 3.87], [1.87, 2.87, 2.12], [4.79, 4.09, 6.75], [10.51, 9.58, 4.05], [8.19, 0.1, 3.11], [1.83, 0.41, 0.43], [10.09, 10.01, 9.49], [2.32, 8.39, 0.34], [9.31, 5.58, 6.72], [0.59, 8.95, 6.96], [3.09, 8.16, 3.3], [6.53, 5.85, 9.91], [5.26, 9.97, 3.93], [8.12, 3.16, 2.87], [2.47, 0.19, 3.17], [4.19, 3.9, 9.64]], "O": [[3.88, 1.91, 1.12], [2.58, 2.71, 7.7], [9.46, 5.4, 3.95], [9.37, 5.36, 9.44], [2.58, 2.89, 4.9], [6.84, 10.53, 8.28], [1.5, 3.2, 10.42], [5.99, 0.98, 10.41], [5.61, 8.16, 8.88], [6.02, 6.38, 3.21], [6.72, 1.58, 4.72], [7.01, 9.45, 5.85], [10.18, 7.48, 10.56], [7.99, 5.79, 1.65], [8.2, 8.1, 7.73], [0.25, 3.31, 5.48], [0.51, 6.88, 2.32], [1.4, 0.53, 5.64], [4.99, 1.77, 8.09], [6.05, 1.28, 2.33], [7.69, 3.81, 5.44], [9.12, 7.85, 5.41], [4.12, 6.61, 10.2], [7.91, 3.72, 0.15], [7.37, 3.99, 8.18], [2.08, 7.05, 5.7], [8.21, 8.07, 2.81], [0.15, 3.77, 8.11], [9.25, 10.27, 6.8], [6.15, 7.71, 1.06], [9.77, 9.58, 1.3], [1.65, 5.87, 10.43], [0.61, 1.14, 7.97], [7.83, 8.52, 10.2], [4.46, 9.6, 6.92], [0.79, 6.38, 7.97], [6.87, 6.3, 6.31], [3.67, 5.54, 4.07], [4.67, 7.52, 5.41], [1.22, 4.71, 3.61]], "Si": [[6.94, 3.09, 4.13], [9.37, 8.8, 10.43], [0.48, 3.03, 1.07], [7.75, 4.7, 9.53], [9.12, 9.42, 2.88], [3.36, 7.11, 4.64], [1.22, 3.09, 3.89], [4.21, 8.84, 8.29], [3.08, 9.9, 0.11], [2.45, 1.23, 1.8], [4.21, 3.21, 8.07], [10.12, 9.07, 5.65], [6.48, 7.58, 10.11], [10.29, 5.26, 7.98], [5.45, 0.5, 8.95], [10.61, 10.29, 7.92], [0.98, 0.3, 4.1], [8.31, 6.93, 6.53], [7.09, 7.04, 2.2], [5.17, 0.85, 1.11], [4.97, 5.15, 2.96], [8.43, 4.22, 1.61], [7.69, 9.6, 7.27], [6.56, 0.39, 3.61], [3.84, 9.72, 3.04], [4.95, 5.23, 10.41], [2.62, 7.09, 9.94], [0.0, 5.49, 2.94], [1.61, 7.56, 7.19]]}}, "density": {"method": "The volume that VASP's r²SCAN+rVV10 gave after the learned potential's quench.", "known_error": "It was 4% from the measured density (root mean square) in 45 oxide glasses and dense films.", "g_per_cm3": 2.84}, "thermal_conductivity": {"method": "Calculated by the harmonic theory of Allen and Feldman, in r²SCAN+rVV10 without spin, by our plane-wave PAW DFT code. That relaxed the cell's atoms again at its volume, to 0.003 eV/Å, and found its force constants by perturbation theory, at 500 eV and Γ. They were interpolated to 4×4×4 wavevectors, with the long-ranged forces of the Born charges. A mode's diffusivity sums its couplings to the others by the heat flux, and we gave that sum's delta function a Gaussian's standard deviation of 1.6 meV, which is four spacings of the lower half of the modes. The modes have Bose–Einstein statistics, and the structure is frozen at every temperature. Anharmonicity, the long free paths of sound waves, any electrons' heat and a film's interfaces are left out.", "known_error": "It usually reads low, and it failed its check on films. For about 55 bulk oxide glasses at room temperature, it gave a median 0.8 of the measured value, and 0.65 to 1.1 for eight in ten. About a quarter of those were measured as diffusivities, which we multiplied by our own heat capacities. For 19 oxide and nitride films the median was 0.8 too, but that range was 0.5 to 1.6, and it predicted the changes between one laboratory's films no better than assuming none. In–Zn and In–Ga–Zn oxides read 0.45 to 0.75, and no oxide of Hf or Zr could be checked. Other temperatures are nearly unchecked, and the cold values can be much lower still, as Si₃N₄'s was at 100 K.", "at_300_k_w_per_m_k": 1.25, "along_x_y_and_z_at_300_k_w_per_m_k": [1.18, 1.2, 1.36], "by_temperature_w_per_m_k": {"100 K": 0.508, "150 K": 0.783, "200 K": 0.987, "250 K": 1.14, "300 K": 1.25, "400 K": 1.4, "500 K": 1.49, "600 K": 1.54}}, "dielectric_response": {"method": "Perturbation theory in r²SCAN+rVV10 by our DFT code, on a shifted 2×2×2 mesh, with the ions' part from the harmonic modes at Γ. One soft mode can dominate that part in a cell.", "known_error": "These weren't themselves checked against measurements. In 356 oxide cells both constants were a median 2% above those of a method in VASP, whose static constant erred by about 25% against measured oxides. That one was 1.6 to 1.8 times too high for five of nine films with much La or Zr, and only 0.4 to 0.6 of the four highest measured constants, those of Nb₂O₅, SrTa₂O₆, LaLuO₃ and a bismuth borate.", "electronic_dielectric_constant": 3.03, "static_dielectric_constant": 7.18, "mean_born_charges_e": {"Al": 2.76, "N": -2.19, "O": -1.85, "Si": 3.23}}, "run_times": ["r²SCAN+rVV10 relaxation, perturbation theory with a field and Allen–Feldman sums in our DFT code (103 atoms): 407 s on 16 vCPUs (AMD EPYC)."]}